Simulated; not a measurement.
{"formula": "Tl3SmY2Se6", "space_group": "C2/m", "property": "refractive index and optical absorption", "method": {"name": "r²SCAN+rVV10 by independent particles, moved to HSE06's gap, without excitons, local fields, phonons or spin–orbit coupling", "program": "our DFT code", "known_error": "We have no test with 4f electrons held in the core, and in our tests on 54 other crystals with direct gaps over 1.2 eV, it missed the refractive index measured below the gap by 3% on average."}, "notes": ["If p, d or f levels of Tl form a band edge, spin–orbit coupling mixes them, which can brighten a weak or forbidden transition, though not one that parity forbids. The 4f electrons of Sm are held in the core, so every transition from or to them is missing, and the real crystal can absorb light below these onsets.", "The onsets share the error of HSE06's gap. In our tests on six semiconductors with 4f electrons in the core, HSE06's gap was narrower than the measured one, mostly an edge of absorption, by 0.35 eV on average and by up to 0.6.", "Coordinates of k are in the reciprocal axes of the conventional cell.", "The remaining notes are on the crystal's structure and ground state.", "Sm is calculated as trivalent, with its 4f electrons held in the core, so their moment and levels are left out. Its PAW file is pslibrary's, regenerated with an added f projector that was set by agreement with VASP.", "Sm's empty 4f level may really lie below the conduction band, and narrow the gap.", "The gap in r²SCAN+rVV10 is typically 20 to 30% too narrow, by our tests.", "The ground state's values with spin–orbit coupling are our DFT code's without it, plus the changes that VASP finds in r²SCAN, since our DFT code can't add it with our PAW files that hold 4f electrons in the core."], "caution": "Some of these results are doubtful; see the notes after them.", "structure": {"cell": {"a": 7.218, "b": 12.5, "c": 8.054, "beta": 107.38}, "sites": [["Tl", "2a", 0, 0, 0], ["Tl", "4g", 0, 0.3346, 0], ["Sm", "2d", 0, 0.5, 0.5], ["Y", "4h", 0, 0.1668, 0.5], ["Se", "4i", 0.2307, 0, 0.7068], ["Se", "8j", 0.2384, 0.331, 0.7082]], "relaxed_in": "r²SCAN+rVV10", "starting_structure": "a calculated one from the Alexandria database"}, "values": {"refractive_index_at_long_wavelengths": 2.72, "electronic_permittivity": 7.42, "refractive_index_at_589_nm": 2.98, "refractive_index_at_589_nm_by_polarisation": {"along a": 2.94, "along b": 2.94, "perpendicular to the ab plane": 3.06}, "birefringence_at_long_wavelengths": 0.088, "birefringence_at_589_nm": 0.116, "abbe_number": null, "onset_of_direct_absorption_at_1_per_μm_eV": 2.83, "onset_above_band_gap_eV": 1.08, "onset_of_direct_absorption_at_10_per_μm_eV": 3.45, "direct_absorption_at_589_nm_per_μm": 0, "efficiency_of_an_ideal_solar_cell_0.5_μm_thick_by_direct_absorption_percent": 4.0}, "ground_state": {"method": "r²SCAN+rVV10", "program": "our DFT code", "energy_above_hull_meV_per_atom": 1, "magnetic_order_without_4f_moments": "none"}, "notes_on_the_results": {"notes": ["Every transition is moved up by 0.29 eV, which makes the least direct gap 2.25 eV, as in HSE06. The band gap in HSE06 is 1.74 eV, and without phonons nothing is absorbed between the two.", "The transition across r²SCAN+rVV10's least direct gap, at the zone-boundary point k = (0, 0, 0.5), is weak: its Kane energy 2|p|²/m is 0.03 eV, as a mean over polarisations. The first transition at that point whose mean Kane energy is 1 eV or more lies 1.22 eV higher.", "Direct absorption that is under 1 per μm, but can still matter in a thick piece, begins at the least direct gap of 2.25 eV.", "The polarisations' onsets lie close together: their spread, from where one reaches 1 per μm to where all do, is 0.07 eV.", "Up to 9 eV, the mean ε₂, smoothed by 0.1 eV, has peaks of 14 at 3.9 eV, 15 at 4.6 eV and 3.5 at 8.1 eV.", "The mean index rises by 0.2434 from 656 to 486 nm, for an Abbe number of 8.1, which doesn't count, since the crystal absorbs at or near those wavelengths.", "Sunlight (AM1.5G) offers 21.3 mA/cm² above the band gap of 1.74 eV, of which a film 500 nm thick on a mirror, with no reflection at its front, absorbs 3.2 by direct transitions. With only the radiative loss of a perfect absorber with that gap, a film's efficiency would be 4.0%. With so indirect a gap a real film also absorbs with a phonon's help, as silicon does, and could be far more efficient.", "Spin–orbit coupling, which is left out, narrows the least direct gap by an estimated 0.20 eV, and may move the onsets by as much. The absorption at 589 nm could then be much stronger."]}, "run_times": {"this_property": ["Our DFT code, HSE06 single point with band energies (12 atoms, 45 k-points, bands at 6 k-points): 3.7 min on 16 vCPUs (Intel Xeon).", "Our DFT code, r²SCAN+rVV10 single point with independent-particle optics (12 atoms, 48 k-points, 161 bands, k·p interpolation between the k-points): 5.4 min on 4 vCPUs (Intel Xeon).", "Our DFT code, r²SCAN+rVV10 single point with independent-particle optics (12 atoms, 48 k-points, 1 k-point for the optics, 38 empty bands): 52 s on 4 vCPUs (Intel Xeon).", "Together these used 84 vCPU-minutes."]}}